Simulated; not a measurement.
{"series": "elimination from an adsorbed fragment, as the site changes (reaction: CH₃* + H* → CH₂* + H₂(g); crystal: 4H-SiC; face: (0001) with bilayer steps; cover of the other sites: H)", "what_changes": "the site", "about": "These values are gathered from the members' own records, and the series may have further members that aren't given here. A pair of members is compared in the methods that have both. The methods disagree on it if two put it in opposite orders, each by more than any stated margin, and it's otherwise too close to tell if one is within that margin. Signs are counted likewise. A percentage is null where the mean size is within the margin. Agreement between methods doesn't show that they're right.", "quantities": [{"quantity": "the barrier from the lowest earlier minimum on the surface to the saddle, in eV", "methods_and_checks": [{"for": ["at an atom of a step's edge and a top atom bonded to it (C–CH₃ and Si–H)", "at two neighbouring atoms of a step's edge (C–CH₃ and C–H)"], "about": "Plane-wave PAW DFT on slabs in the DFT code, with no zero-point terms. A learned potential proposed the structures, r²SCAN+rVV10 converged them, and any other method is a single point on those. This sort of step hasn't been checked against measurements. Where 17 of our saddles' energies from the gas were set against experiments, mostly for small molecules on silicon and metals, r²SCAN+rVV10 was off by 0.38 eV on average (70% of their mean size), and too low in 16. On the same structures the error was 0.30 eV (55%) in rev-vdW-DF2, 0.28 eV (51%) in RPBE. RPBE has no dispersion term, so can put a state that dispersion binds, as it does a large adsorbed molecule, far too high. The methods' agreement is therefore also counted without it. A value “on a cluster” is a hybrid's on the slab, corrected to the named method on a cluster that is cut from it, and so isn't independent of that hybrid's."}, {"for": ["at an atom of a step's edge and the lower terrace's nearest (C–CH₃ and Si–H)"], "about": "Plane-wave PAW DFT on slabs in the DFT code, with no zero-point terms. A learned potential proposed the structures, r²SCAN+rVV10 converged them, and any other method is a single point on those. This sort of step hasn't been checked against measurements. Where 17 of our saddles' energies from the gas were set against experiments, mostly for small molecules on silicon and metals, r²SCAN+rVV10 was off by 0.38 eV on average (70% of their mean size), and too low in 16. On the same structures the error was 0.30 eV (55%) in rev-vdW-DF2, 0.28 eV (51%) in RPBE. RPBE has no dispersion term, so can put a state that dispersion binds, as it does a large adsorbed molecule, far too high. The methods' agreement is therefore also counted without it."}], "members": [{"member": "at an atom of a step's edge and a top atom bonded to it (C–CH₃ and Si–H)", "r²SCAN+rVV10": 3.47, "CCSD(T) on a cluster": 3.83, "HSE06-D3(BJ)": 3.55, "rev-vdW-DF2": 3.41, "RPBE": 3.37, "ωB97M-V": 3.76}, {"member": "at an atom of a step's edge and the lower terrace's nearest (C–CH₃ and Si–H)", "r²SCAN+rVV10": 3.44, "HSE06-D3(BJ)": 3.49, "rev-vdW-DF2": 3.27, "RPBE": 3.34, "ωB97M-V": 3.72}, {"member": "at two neighbouring atoms of a step's edge (C–CH₃ and C–H)", "note": "Its own record lists a doubt. Its saddle is very loose, or another motion's.", "r²SCAN+rVV10": 4.12, "HSE06-D3(BJ)": 4.35, "rev-vdW-DF2": 3.86, "RPBE": 3.89, "ωB97M-V on a cluster": 4.53}], "agreement": {"margin": 0.03, "all methods but CCSD(T) on a cluster and RPBE and ωB97M-V on a cluster": {"on_each_member's_sign": {"agree": 3, "disagree": 0}, "on_each_pair's_order": {"agree": 2, "disagree": 0, "too_close_to_tell": 1}}, "all methods": {"on_each_member's_sign": {"agree": 3, "disagree": 0}, "on_each_pair's_order": {"agree": 2, "disagree": 0, "too_close_to_tell": 1}}, "HSE06-D3(BJ) against r²SCAN+rVV10": {"on_each_member's_sign": {"agree": 3, "disagree": 0}, "on_each_pair's_order": {"agree": 2, "disagree": 0, "too_close_to_tell": 1}, "mean_difference": 0.12, "mean_absolute_difference_as_percent_of_the_mean_size": 3.3, "mean_absolute_difference_in_changes_between_members_as_percent_of_their_mean_size": 26.5}, "rev-vdW-DF2 against r²SCAN+rVV10": {"on_each_member's_sign": {"agree": 3, "disagree": 0}, "on_each_pair's_order": {"agree": 2, "disagree": 0, "too_close_to_tell": 1}, "mean_difference": -0.163, "mean_absolute_difference_as_percent_of_the_mean_size": 4.4, "mean_absolute_difference_in_changes_between_members_as_percent_of_their_mean_size": 29.4}, "ωB97M-V against r²SCAN+rVV10": {"on_each_member's_sign": {"agree": 2, "disagree": 0}, "on_each_pair's_order": {"agree": 0, "disagree": 0, "too_close_to_tell": 1}, "mean_difference": 0.285, "mean_absolute_difference_as_percent_of_the_mean_size": 8.2, "mean_absolute_difference_in_changes_between_members_as_percent_of_their_mean_size": 33.3}, "RPBE against r²SCAN+rVV10": {"on_each_member's_sign": {"agree": 3, "disagree": 0}, "on_each_pair's_order": {"agree": 2, "disagree": 0, "too_close_to_tell": 1}, "mean_difference": -0.143, "mean_absolute_difference_as_percent_of_the_mean_size": 3.9, "mean_absolute_difference_in_changes_between_members_as_percent_of_their_mean_size": 19.1}}}, {"quantity": "the largest rise on the whole way from the reactants to the products, any desorption included, in eV", "methods_and_checks": [{"for": ["at an atom of a step's edge and a top atom bonded to it (C–CH₃ and Si–H)", "at two neighbouring atoms of a step's edge (C–CH₃ and C–H)"], "about": "Plane-wave PAW DFT on slabs in the DFT code, with no zero-point terms. A learned potential proposed the structures, r²SCAN+rVV10 converged them, and any other method is a single point on those. This sort of step hasn't been checked against measurements. Where 17 of our saddles' energies from the gas were set against experiments, mostly for small molecules on silicon and metals, r²SCAN+rVV10 was off by 0.38 eV on average (70% of their mean size), and too low in 16. On the same structures the error was 0.30 eV (55%) in rev-vdW-DF2, 0.28 eV (51%) in RPBE. RPBE has no dispersion term, so can put a state that dispersion binds, as it does a large adsorbed molecule, far too high. The methods' agreement is therefore also counted without it. A value “on a cluster” is a hybrid's on the slab, corrected to the named method on a cluster that is cut from it, and so isn't independent of that hybrid's."}, {"for": ["at an atom of a step's edge and the lower terrace's nearest (C–CH₃ and Si–H)"], "about": "Plane-wave PAW DFT on slabs in the DFT code, with no zero-point terms. A learned potential proposed the structures, r²SCAN+rVV10 converged them, and any other method is a single point on those. This sort of step hasn't been checked against measurements. Where 17 of our saddles' energies from the gas were set against experiments, mostly for small molecules on silicon and metals, r²SCAN+rVV10 was off by 0.38 eV on average (70% of their mean size), and too low in 16. On the same structures the error was 0.30 eV (55%) in rev-vdW-DF2, 0.28 eV (51%) in RPBE. RPBE has no dispersion term, so can put a state that dispersion binds, as it does a large adsorbed molecule, far too high. The methods' agreement is therefore also counted without it."}], "members": [{"member": "at an atom of a step's edge and a top atom bonded to it (C–CH₃ and Si–H)", "r²SCAN+rVV10": 3.47, "CCSD(T) on a cluster": 3.83, "HSE06-D3(BJ)": 3.55, "rev-vdW-DF2": 3.41, "RPBE": 3.37, "ωB97M-V": 3.76}, {"member": "at an atom of a step's edge and the lower terrace's nearest (C–CH₃ and Si–H)", "r²SCAN+rVV10": 3.44, "HSE06-D3(BJ)": 3.49, "rev-vdW-DF2": 3.27, "RPBE": 3.34, "ωB97M-V": 3.72}, {"member": "at two neighbouring atoms of a step's edge (C–CH₃ and C–H)", "note": "Its own record lists a doubt. Its saddle is very loose, or another motion's.", "r²SCAN+rVV10": 4.12, "HSE06-D3(BJ)": 4.35, "rev-vdW-DF2": 3.86, "RPBE": 3.89, "ωB97M-V on a cluster": 4.53}], "agreement": {"margin": 0.03, "all methods but CCSD(T) on a cluster and RPBE and ωB97M-V on a cluster": {"on_each_member's_sign": {"agree": 3, "disagree": 0}, "on_each_pair's_order": {"agree": 2, "disagree": 0, "too_close_to_tell": 1}}, "all methods": {"on_each_member's_sign": {"agree": 3, "disagree": 0}, "on_each_pair's_order": {"agree": 2, "disagree": 0, "too_close_to_tell": 1}}, "HSE06-D3(BJ) against r²SCAN+rVV10": {"on_each_member's_sign": {"agree": 3, "disagree": 0}, "on_each_pair's_order": {"agree": 2, "disagree": 0, "too_close_to_tell": 1}, "mean_difference": 0.12, "mean_absolute_difference_as_percent_of_the_mean_size": 3.3, "mean_absolute_difference_in_changes_between_members_as_percent_of_their_mean_size": 26.5}, "rev-vdW-DF2 against r²SCAN+rVV10": {"on_each_member's_sign": {"agree": 3, "disagree": 0}, "on_each_pair's_order": {"agree": 2, "disagree": 0, "too_close_to_tell": 1}, "mean_difference": -0.163, "mean_absolute_difference_as_percent_of_the_mean_size": 4.4, "mean_absolute_difference_in_changes_between_members_as_percent_of_their_mean_size": 29.4}, "ωB97M-V against r²SCAN+rVV10": {"on_each_member's_sign": {"agree": 2, "disagree": 0}, "on_each_pair's_order": {"agree": 0, "disagree": 0, "too_close_to_tell": 1}, "mean_difference": 0.285, "mean_absolute_difference_as_percent_of_the_mean_size": 8.2, "mean_absolute_difference_in_changes_between_members_as_percent_of_their_mean_size": 33.3}, "RPBE against r²SCAN+rVV10": {"on_each_member's_sign": {"agree": 3, "disagree": 0}, "on_each_pair's_order": {"agree": 2, "disagree": 0, "too_close_to_tell": 1}, "mean_difference": -0.143, "mean_absolute_difference_as_percent_of_the_mean_size": 3.9, "mean_absolute_difference_in_changes_between_members_as_percent_of_their_mean_size": 19.1}}}, {"quantity": "the reaction energy, in eV", "methods_and_checks": [{"for": ["at an atom of a step's edge and a top atom bonded to it (C–CH₃ and Si–H)", "at two neighbouring atoms of a step's edge (C–CH₃ and C–H)"], "about": "Plane-wave PAW DFT on slabs in the DFT code, with no zero-point terms. A learned potential proposed the structures, r²SCAN+rVV10 converged them, and any other method is a single point on those. This sort of step hasn't been checked against measurements. Where 17 of our saddles' energies from the gas were set against experiments, mostly for small molecules on silicon and metals, r²SCAN+rVV10 was off by 0.38 eV on average (70% of their mean size), and too low in 16. On the same structures the error was 0.30 eV (55%) in rev-vdW-DF2, 0.28 eV (51%) in RPBE. RPBE has no dispersion term, so can put a state that dispersion binds, as it does a large adsorbed molecule, far too high. The methods' agreement is therefore also counted without it. A value “on a cluster” is a hybrid's on the slab, corrected to the named method on a cluster that is cut from it, and so isn't independent of that hybrid's."}, {"for": ["at an atom of a step's edge and the lower terrace's nearest (C–CH₃ and Si–H)"], "about": "Plane-wave PAW DFT on slabs in the DFT code, with no zero-point terms. A learned potential proposed the structures, r²SCAN+rVV10 converged them, and any other method is a single point on those. This sort of step hasn't been checked against measurements. Where 17 of our saddles' energies from the gas were set against experiments, mostly for small molecules on silicon and metals, r²SCAN+rVV10 was off by 0.38 eV on average (70% of their mean size), and too low in 16. On the same structures the error was 0.30 eV (55%) in rev-vdW-DF2, 0.28 eV (51%) in RPBE. RPBE has no dispersion term, so can put a state that dispersion binds, as it does a large adsorbed molecule, far too high. The methods' agreement is therefore also counted without it."}], "members": [{"member": "at an atom of a step's edge and a top atom bonded to it (C–CH₃ and Si–H)", "r²SCAN+rVV10": 2.35, "CCSD(T) on a cluster": 2.47, "HSE06-D3(BJ)": 2.44, "rev-vdW-DF2": 2.23, "RPBE": 2.0, "ωB97M-V": 2.44}, {"member": "at an atom of a step's edge and the lower terrace's nearest (C–CH₃ and Si–H)", "r²SCAN+rVV10": 2.05, "HSE06-D3(BJ)": 2.15, "rev-vdW-DF2": 1.82, "RPBE": 1.63, "ωB97M-V": 2.12}, {"member": "at two neighbouring atoms of a step's edge (C–CH₃ and C–H)", "note": "Its own record lists a doubt.", "r²SCAN+rVV10": 3.92, "CCSD(T) on a cluster": 4.06, "HSE06-D3(BJ)": 4.13, "rev-vdW-DF2": 3.7, "RPBE": 3.51, "ωB97M-V on a cluster": 4.1}], "agreement": {"margin": 0.03, "all methods but CCSD(T) on a cluster and RPBE and ωB97M-V on a cluster": {"on_each_member's_sign": {"agree": 3, "disagree": 0}, "on_each_pair's_order": {"agree": 3, "disagree": 0}}, "all methods": {"on_each_member's_sign": {"agree": 3, "disagree": 0}, "on_each_pair's_order": {"agree": 3, "disagree": 0}}, "HSE06-D3(BJ) against r²SCAN+rVV10": {"on_each_member's_sign": {"agree": 3, "disagree": 0}, "on_each_pair's_order": {"agree": 3, "disagree": 0}, "mean_difference": 0.133, "mean_absolute_difference_as_percent_of_the_mean_size": 4.8, "mean_absolute_difference_in_changes_between_members_as_percent_of_their_mean_size": 6.4}, "rev-vdW-DF2 against r²SCAN+rVV10": {"on_each_member's_sign": {"agree": 3, "disagree": 0}, "on_each_pair's_order": {"agree": 3, "disagree": 0}, "mean_difference": -0.19, "mean_absolute_difference_as_percent_of_the_mean_size": 6.9, "mean_absolute_difference_in_changes_between_members_as_percent_of_their_mean_size": 5.9}, "ωB97M-V against r²SCAN+rVV10": {"on_each_member's_sign": {"agree": 2, "disagree": 0}, "on_each_pair's_order": {"agree": 1, "disagree": 0}, "mean_difference": 0.08, "mean_absolute_difference_as_percent_of_the_mean_size": 3.6, "mean_absolute_difference_in_changes_between_members_as_percent_of_their_mean_size": 6.7}, "RPBE against r²SCAN+rVV10": {"on_each_member's_sign": {"agree": 3, "disagree": 0}, "on_each_pair's_order": {"agree": 3, "disagree": 0}, "mean_difference": -0.393, "mean_absolute_difference_as_percent_of_the_mean_size": 14.2, "mean_absolute_difference_in_changes_between_members_as_percent_of_their_mean_size": 3.7}, "CCSD(T) on a cluster against r²SCAN+rVV10": {"on_each_member's_sign": {"agree": 2, "disagree": 0}, "on_each_pair's_order": {"agree": 1, "disagree": 0}, "mean_difference": 0.13, "mean_absolute_difference_as_percent_of_the_mean_size": 4.1, "mean_absolute_difference_in_changes_between_members_as_percent_of_their_mean_size": 1.3}}}]}